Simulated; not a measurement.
{"material": "amorphous SiO₂/largely crystalline HfO₂ with an oxide layer of Mo, at 3.6×10¹⁴ cations/cm²", "family": "thinner and thicker dipole layers between amorphous silica and largely crystalline hafnia", "design": {"dopant": "Mo", "codopant": null, "share": 50, "cations": 4}, "added_cations_1e14_per_cm2": {"Mo": 3.63}, "method": "Learned potentials made this structure. NEP89 quenched the two films, and PET-MAD relaxed them, and then, with every mass set to 25 u, melted the middle of the stack at 5000 K, held it at 3200 K for 4.5 ps, cooled it to 1400 K in 9 ps and then to 100 K, and relaxed it. r²SCAN at 500 eV (PAW, Γ point, dipole correction) then relaxed it for up to 12 steps, towards 0.12 eV/Å. Atoms tagged 0 stayed where the potentials put them, and those tagged 2 moved as one body. The undoped stacks' and crystalline oxides' values were calculated beforehand in the DFT code, with the same PAW files. A threshold shift is the vacuum step of a blank, which is the same stack with a layer of HfO₂, less this stack's. The blank's layer has as many cations as this one. What HSE06 adds to the blank is taken from a blank with eight. No cell was tested for whether bonds still join the silica to the hafnia.", "check_against_measurements": "At this dose the method failed its check. With La, Al and Y, mean shifts from the blank were 0.165 V off, where predicting no shift gives 0.166, though the three came out in the measured order. From the stack with no layer, which wasn't the check's zero, they were 0.05 V off. The measured values were interpolated or scaled from other doses, and the other elements and quantities are unchecked at this one. No measured shift was compared for Mo.", "limits": "There is no silicon channel, gate metal or fixed charge, and the layer was put at the interface by hand. The potentials have no explicit long-range electrostatics. PET-MAD's energies favour large dipoles more than r²SCAN's do, so it probably exaggerates differences between layers. The slab's free faces can set its gap. The melt's height is fixed by an assumed volume for each oxide, which the added thickness mostly repeats.", "note": "This is one small glass. Its step scatters from glass to glass by 0.6 to 1.2 V, depending on the layer, so only the mean of many is a prediction. A state's shares are as the DFT code divides it among the atoms, and another division would give other shares.", "zero_of_the_shifts": "The blank only adds HfO₂ to HfO₂, which should shift nothing, yet its vacuum step lies 0.21 ± 0.05 V from that of the stack with no layer, for an unknown cause. So the zero of these shifts is unsure by about that much, and those from the blank were mostly more negative than the measured ones. This layer's mean shift is negative from the blank and positive from the stack with no layer, so the calculation doesn't show which way it moves a threshold.", "r2SCAN": {"vacuum_step_hafnia_less_silica_eV": -1.765, "slab_gap_eV": 2.886, "highest_filled_state_shares": {"O": 0.95, "Si": 0.0, "Hf": 0.05, "Mo": 0.0}, "lowest_empty_state_shares": {"O": 0.39, "Si": 0.0, "Hf": 0.06, "Mo": 0.55}, "threshold_shift_V": 0.15, "largest_force_left_eV_per_angstrom": 0.095, "dopants": {"Mo": {"effective_coordination_number": 3.82, "oxygen_bond_angstrom": 1.772, "share_of_its_oxygens_on_Si": 0.13, "share_of_its_oxygens_on_Hf": 0.53}}, "Si_O_Si_bridges": 46, "oxygens_on_one_Si": 4, "O_O_bonds": 0}, "structure_from_the_learned_potentials": {"cell_angstrom": [10.5, 10.5, 29.0], "elements": "O O Si O O O O Si O O O Si O O O Si O Si Si O O O O O O O Si O Si Si O O O Si O O Si O Si O Si O O O O Si O O Si O Si O O O O Si O O Si O O Si Si O O Si Si O Si Si O O O O Hf O O O O O O O O O Hf Hf O Hf Hf O O Hf O Hf O O O Hf O Hf Hf O O O O O O Hf Hf O O O Hf Hf O O Hf O Hf O O Hf O O O Hf O O O O Hf Hf O Hf O O O Hf O O O O Hf Hf O O O O O Mo O O O Mo O O Mo O Mo O", "tags": "1000100110000110010010110010011010101111100110011111001110000100111100112212111222122212111221121121212122212211121212112222122111122211211121211111111111111111", "positions_angstrom": [[6.361, 9.079, 10.102], [10.329, 9.98, 5.67], [3.38, 1.358, 6.373], [6.757, 5.049, 8.567], [0.913, 9.252, 9.96], [6.169, 8.656, 5.87], [4.841, 9.188, 8.052], [2.223, 9.065, 10.872], [4.32, 7.003, 12.631], [3.032, 5.545, 5.445], [8.821, 7.913, 5.746], [7.364, 7.682, 6.413], [7.902, 3.769, 6.598], [8.405, 7.481, 10.483], [3.183, 2.268, 10.6], [0.332, 0.782, 6.488], [10.494, 8.426, 7.778], [4.201, 2.096, 9.359], [10.331, 9.633, 8.868], [9.469, 2.91, 8.594], [9.251, 4.064, 10.952], [4.723, 3.605, 9.194], [4.466, 6.125, 9.997], [5.284, 0.911, 9.661], [10.488, 4.592, 6.89], [1.016, 7.548, 5.479], [10.287, 3.311, 9.944], [3.54, 8.05, 6.107], [9.413, 3.357, 7.034], [3.533, 6.338, 11.372], [6.512, 6.942, 19.104], [0.295, 0.471, 8.092], [0.376, 1.988, 10.744], [10.304, 8.426, 6.148], [2.987, 4.792, 11.744], [1.853, 0.997, 6.053], [9.753, 9.457, 13.241], [2.342, 7.441, 11.12], [3.199, 3.164, 11.976], [7.5, 3.682, 13.009], [1.044, 1.169, 12.038], [9.912, 2.078, 6.166], [6.963, 6.157, 6.11], [8.541, 6.115, 12.602], [0.878, 4.428, 9.368], [3.625, 4.202, 6.211], [1.872, 6.428, 7.61], [10.384, 8.172, 12.375], [7.726, 8.528, 9.45], [3.683, 9.417, 10.284], [5.552, 4.901, 9.726], [10.252, 0.457, 12.838], [3.558, 1.579, 7.98], [3.666, 2.724, 5.522], [6.122, 4.697, 11.235], [5.033, 9.8, 9.529], [4.697, 3.02, 12.659], [4.324, 0.111, 5.906], [2.386, 6.914, 6.127], [5.187, 4.408, 6.579], [7.48, 7.823, 8.013], [8.852, 7.591, 12.032], [4.714, 9.126, 6.451], [2.556, 3.998, 7.435], [9.964, 9.15, 14.847], [8.786, 4.506, 12.434], [5.925, 4.129, 12.782], [1.969, 2.367, 12.75], [6.7, 4.818, 6.956], [1.29, 4.928, 7.846], [8.226, 8.922, 12.82], [8.797, 9.756, 9.342], [6.41, 5.631, 23.491], [1.16, 8.385, 21.73], [2.865, 3.068, 18.368], [1.151, 5.657, 21.539], [4.693, 4.091, 18.088], [7.337, 0.523, 14.64], [8.136, 4.586, 17.95], [4.664, 8.387, 21.718], [4.662, 0.412, 21.533], [6.41, 0.381, 23.486], [6.036, 7.912, 15.436], [2.907, 5.632, 23.485], [9.912, 9.505, 22.028], [8.158, 1.668, 23.123], [2.934, 4.488, 19.914], [8.159, 6.917, 23.12], [1.304, 0.323, 19.442], [4.333, 1.476, 17.663], [10.143, 3.524, 16.069], [4.66, 1.67, 23.117], [4.658, 3.136, 21.728], [4.619, 0.311, 19.345], [6.426, 4.524, 19.922], [9.91, 8.07, 23.555], [6.591, 2.514, 16.353], [8.026, 0.312, 19.369], [6.408, 8.072, 23.542], [4.656, 5.746, 19.276], [4.659, 6.922, 23.112], [3.12, 7.632, 15.524], [6.407, 2.822, 23.552], [2.98, 1.637, 19.755], [1.156, 3.133, 21.727], [9.907, 5.628, 23.491], [8.166, 8.382, 21.73], [6.222, 8.118, 17.403], [9.905, 4.252, 22.02], [9.906, 2.82, 23.548], [2.406, 2.472, 16.311], [9.658, 9.982, 17.383], [4.671, 6.813, 14.558], [2.906, 4.253, 22.02], [9.908, 10.089, 19.898], [2.913, 8.072, 23.541], [1.094, 5.901, 19.462], [9.913, 0.38, 23.499], [9.951, 3.416, 18.072], [9.906, 6.954, 19.411], [2.907, 2.821, 23.547], [2.913, 9.504, 22.016], [8.165, 0.406, 21.542], [4.661, 5.657, 21.535], [9.917, 4.42, 19.897], [1.158, 1.668, 23.119], [2.914, 0.38, 23.484], [0.847, 2.034, 18.524], [10.121, 6.364, 15.433], [6.438, 9.64, 19.866], [6.584, 3.203, 18.348], [6.41, 4.253, 22.022], [8.156, 3.129, 21.728], [1.156, 6.919, 23.119], [2.008, 0.284, 14.764], [2.818, 6.915, 19.114], [8.157, 5.656, 21.538], [8.225, 5.928, 19.463], [5.525, 5.07, 14.03], [2.888, 9.618, 19.9], [1.155, 0.41, 21.538], [0.865, 7.843, 17.308], [6.416, 9.505, 22.017], [3.002, 8.081, 17.417], [10.11, 4.237, 13.357], [4.602, 9.274, 17.856], [6.954, 10.26, 17.313], [8.346, 7.696, 17.125], [6.281, 1.629, 19.527], [2.912, 0.805, 16.086], [1.973, 4.935, 14.895], [1.996, 10.341, 11.884], [2.168, 10.215, 17.417], [6.316, 0.818, 15.93], [8.494, 2.047, 18.469], [1.248, 4.58, 17.966], [9.858, 8.485, 16.576], [4.625, 0.47, 15.251], [0.278, 4.823, 14.98], [4.672, 6.735, 17.426]]}, "structure_after_r2SCAN": {"cell_angstrom": [10.5, 10.5, 29.0], "elements": "O O Si O O O O Si O O O Si O O O Si O Si Si O O O O O O O Si O Si Si O O O Si O O Si O Si O Si O O O O Si O O Si O Si O O O O Si O O Si O O Si Si O O Si Si O Si Si O O O O Hf O O O O O O O O O Hf Hf O Hf Hf O O Hf O Hf O O O Hf O Hf Hf O O O O O O Hf Hf O O O Hf Hf O O Hf O Hf O O Hf O O O Hf O O O O Hf Hf O Hf O O O Hf O O O O Hf Hf O O O O O Mo O O O Mo O O Mo O Mo O", "tags": "1000100110000110010010110010011010101111100110011111001110000100111100112212111222122212111221121121212122212211121212112222122111122211211121211111111111111111", "positions_angstrom": [[6.379, 9.077, 10.104], [10.329, 9.98, 5.67], [3.38, 1.358, 6.373], [6.757, 5.049, 8.567], [0.95, 9.224, 9.921], [6.169, 8.656, 5.87], [4.841, 9.188, 8.052], [2.257, 9.053, 10.842], [4.475, 6.928, 12.59], [3.032, 5.545, 5.445], [8.821, 7.913, 5.746], [7.364, 7.682, 6.413], [7.902, 3.769, 6.598], [8.393, 7.423, 10.447], [3.19, 2.258, 10.588], [0.332, 0.782, 6.488], [10.494, 8.426, 7.778], [4.213, 2.091, 9.35], [10.331, 9.633, 8.868], [9.469, 2.91, 8.594], [9.221, 4.101, 10.867], [4.723, 3.605, 9.194], [4.496, 6.127, 9.969], [5.304, 0.914, 9.65], [10.488, 4.592, 6.89], [1.016, 7.548, 5.479], [10.292, 3.326, 9.925], [3.54, 8.05, 6.107], [9.413, 3.357, 7.034], [3.601, 6.328, 11.362], [6.839, 6.59, 18.845], [0.295, 0.471, 8.092], [0.371, 2.019, 10.753], [10.304, 8.426, 6.148], [3.042, 4.782, 11.714], [1.853, 0.997, 6.053], [9.855, 9.376, 13.154], [2.414, 7.446, 11.165], [3.235, 3.157, 11.958], [7.569, 3.616, 12.945], [1.079, 1.174, 12.002], [9.912, 2.078, 6.166], [6.963, 6.157, 6.11], [8.561, 6.085, 12.595], [0.892, 4.432, 9.367], [3.625, 4.202, 6.211], [1.872, 6.428, 7.61], [10.443, 8.109, 12.227], [7.733, 8.51, 9.449], [3.72, 9.405, 10.278], [5.563, 4.894, 9.714], [10.327, 0.4, 12.814], [3.558, 1.579, 7.98], [3.666, 2.724, 5.522], [6.147, 4.679, 11.217], [5.059, 9.802, 9.522], [4.738, 2.982, 12.625], [4.324, 0.111, 5.906], [2.386, 6.914, 6.127], [5.187, 4.408, 6.579], [7.48, 7.823, 8.013], [8.896, 7.535, 11.972], [4.714, 9.126, 6.451], [2.556, 3.998, 7.435], [10.227, 8.93, 14.701], [8.816, 4.491, 12.37], [5.986, 4.066, 12.743], [1.999, 2.361, 12.74], [6.7, 4.818, 6.956], [1.29, 4.928, 7.846], [8.313, 8.855, 12.789], [8.81, 9.737, 9.374], [6.797, 5.263, 23.151], [1.547, 8.017, 21.39], [3.247, 2.753, 18.029], [1.538, 5.29, 21.199], [5.069, 3.828, 17.735], [7.788, 0.32, 14.336], [8.497, 4.263, 17.614], [5.051, 8.019, 21.379], [5.049, 0.044, 21.194], [6.797, 0.013, 23.146], [6.392, 7.834, 15.26], [3.294, 5.265, 23.145], [10.3, 9.137, 21.688], [8.545, 1.3, 22.784], [3.302, 4.131, 19.577], [8.546, 6.549, 22.781], [1.672, 0.025, 19.105], [4.752, 1.242, 17.365], [10.5, 3.262, 15.738], [5.047, 1.302, 22.777], [5.046, 2.768, 21.388], [5.014, 0.065, 19.032], [6.809, 4.163, 19.592], [10.297, 7.702, 23.216], [6.968, 2.226, 16.014], [8.444, -0.015, 19.008], [6.795, 7.704, 23.203], [5.023, 5.43, 18.949], [5.046, 6.554, 22.772], [3.379, 7.659, 15.397], [6.794, 2.454, 23.212], [3.351, 1.32, 19.436], [1.543, 2.765, 21.388], [10.294, 5.26, 23.151], [8.553, 8.014, 21.39], [6.593, 7.906, 17.228], [10.292, 3.884, 21.681], [10.293, 2.452, 23.208], [2.817, 2.181, 15.96], [9.964, 9.769, 17.18], [4.919, 6.769, 14.505], [3.293, 3.885, 21.681], [10.304, 9.749, 19.596], [3.3, 7.704, 23.202], [1.465, 5.559, 19.145], [10.3, 0.012, 23.16], [10.32, 3.097, 17.736], [10.271, 6.59, 19.162], [3.294, 2.453, 23.208], [3.3, 9.137, 21.677], [8.552, 0.038, 21.203], [5.048, 5.289, 21.195], [10.299, 4.066, 19.558], [1.545, 1.301, 22.78], [3.301, 0.013, 23.145], [1.23, 1.74, 18.193], [10.435, 6.187, 15.381], [6.856, 9.283, 19.477], [6.946, 2.87, 18.019], [6.797, 3.886, 21.682], [8.543, 2.761, 21.388], [1.544, 6.551, 22.78], [2.353, 0.002, 14.458], [3.202, 6.577, 18.883], [8.544, 5.288, 21.199], [8.58, 5.59, 19.131], [5.645, 4.967, 14.032], [3.244, 9.269, 19.519], [1.542, 0.042, 21.199], [1.2, 7.671, 17.203], [6.803, 9.137, 21.677], [3.34, 7.923, 17.319], [10.211, 4.233, 13.193], [4.985, 9.082, 17.578], [7.366, 10.02, 17.002], [8.702, 7.446, 17.021], [6.686, 1.306, 19.234], [3.308, 0.512, 15.735], [2.24, 4.799, 14.572], [2.033, 10.367, 11.801], [2.534, 10.016, 17.122], [6.716, 0.53, 15.599], [8.866, 1.743, 18.147], [1.618, 4.287, 17.613], [10.191, 8.239, 16.414], [5.019, 0.202, 14.914], [0.557, 4.675, 14.765], [5.008, 6.536, 17.128]]}, "run_times": ["melt and quench of 2 cells with the learned potential PET-MAD, 64 runs (160 atoms): 2,015 to 5,347 s each on 4 vCPUs (AMD EPYC, Intel Xeon).", "r²SCAN relaxation, 128 runs (160 atoms): 120 to 696 s each on 16 vCPUs (AMD EPYC, Intel Xeon).", "HSE06 single point, 4 runs (160 atoms): 704 to 788 s each on 16 vCPUs (AMD EPYC, Intel Xeon)."]}